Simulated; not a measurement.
{"fragment": "Ni(tmeda)Cl2", "formula": "NiC6H16N2Cl2", "covered_by": "Cl*, 8 in the cell, or 5.2 a nm²", "abbreviations": {"tmeda": "tetramethylethylenediamine, C6H16N2"}, "face": "NiSi(111)", "about": "Part of a network of reactions for the thermal atomic layer deposition of NiSi on itself. The slab was cut from the crystal at rev-vdW-DF2's lattice (a = 5.156, b = 3.364, c = 5.600 Å), and is 8.2 Å thick, with its lowest 57% of atoms held and Ni and Si outermost. In rev-vdW-DF2 it had the lowest surface energy, by only 1 to 3%, of 39 endings of 9 low-index faces that aren't polar, each in its smallest cell, at chemical potentials midway between those of the film's equilibria with its two neighbouring solids. In rev-vdW-DF2's tests of this slab with Cl, CO and an adatom, a finer k-mesh than the energies' moved an energy of adsorption by up to 0.01 eV (0.8%), a wider cell (where the site was the same) by 0.009 eV (0.7%), and more held layers by 0.03 eV (2.3%), where the percentages are of those energies' mean size.", "method": "Plane-wave PAW DFT in our DFT code. rev-vdW-DF2 made the structures and vibrations, from starts that learned potentials proposed, and r²SCAN+rVV10, optB88-vdW and RPBE are single points on those structures. optB88-vdW is close kin to rev-vdW-DF2, so their agreement shows little. RPBE has no dispersion, so it binds large fragments too weakly, to the slab and to each other. A star marks what is adsorbed. Energies are electronic, with no zero-point energy unless they say so. PET-MAD ran with D3 dispersion. The slab is Ni56Si64, with its lowest 68 atoms held, in a cell of 1.54 nm² by 30 Å, with a dipole correction. Its k-mesh is 2×2 shifted for structures and 3×3 shifted for energies, which are extrapolated from a Gaussian smearing of 0.2 eV. Each energy had a search for lower electronic states. rev-vdW-DF2's also tested for a magnet, and the other methods have spin only where it found one. In a bond or a structure the slab's atoms are marked (s) and the layer's (l), and z is from the slab's highest atom under the layer alone. Atoms count as bonded within 1.22 times the sum of their covalent radii plus 0.1 Å, and hollows of different stacking aren't told apart. Wavenumbers are with the slab held still, so by the reduced mass the stretch of a bond to one of its atoms is too low, by up to about half where that atom is much the lighter. The layer is held still too, so the stretch of a heavy atom's bond to one of its light atoms can be several times too low. The layer's copies are spectators, and whatever the equation names is added to them. Every structure has that same count, which stay whole on the slab but are arranged anew, and its energy is taken against the layer alone, as its own search arranged it, which needn't be the lowest way. What is added can squeeze the spectators into the rest of a small cell, which can cost more than on a wide face at this coverage. Only a metal atom that is added, bare or in a complex, may bond to spectators, and not if one of its ligands is their like. Any other bond to one counts as another species, and so as another step. Whether such a layer would form, or last at a process's temperature, isn't tested here.", "the_layer_alone_in_rev-vdW-DF2": {"copies_by_their_bonds": {"Cl to 1 Si": 8}}, "known_errors": ["Against 9 binding energies of H, O and small molecules on Ru, Rh and Ir, derived from measurements, the mean absolute error was 0.33 eV (29% of the mean size) in rev-vdW-DF2, 0.49 (43%) in r²SCAN+rVV10, 0.33 (29%) in optB88-vdW and 0.29 (25%) in RPBE. In rev-vdW-DF2, all of them were too strong. RPBE's error is mostly that of NH₃ and two alkanes, which it binds too weakly or not at all. In rev-vdW-DF2, 7 differences between them of over 0.2 eV (0.61 on average) were 25% off, and 100% had the right sign. So rev-vdW-DF2 missed our pass mark (0.2 eV and 25%, with differences under 50% off and 85% right in sign). Trends between faces are barely tested. No measured case had a halogen, a precursor or a large ligand, or was on Mo or a compound.", "In all 26 whole reactions that were checked against tabulated enthalpies (of metal halides, carbonyls and RuO₄), all four methods put the way from the gaseous precursor to the film too far uphill, by a mean 1.6 to 1.9 eV a molecule (47% to 57% of the mean size). Their spread doesn't show this error, and how it's shared among the steps is unknown.", "That check is of clean faces. Among spectators only two values were checked, water's binding among O on Ru and CO's barrier to burning among O on Rh (with 0.44 of a layer, against the measured 0.5), and the mean absolute error was 0.18 eV (20% of the mean size) in rev-vdW-DF2, 0.33 (37%) in r²SCAN+rVV10, 0.18 (21%) in optB88-vdW and 0.27 (30%) in RPBE. These are too few for a pass.", "A lower arrangement may exist. A fragment that is no step's reactant has seldom had such a start.", "Of 161 random states and tops on covered faces, a search twice as long from another seed found one lower by over 0.1 eV for 29 (18%), by 1.12 eV at most, and only a higher one for 25. It found one for 1 of the 2 that had none.", "In 14 random cases with no spin in the narrower cells, VASP's r²SCAN+rVV10 gave the saddles' heights over their two ends within 0.008 eV of this program's on average (1.0% of their mean size), and 0.04 eV at worst."], "search": "The learned potential PET-MAD relaxed 56 starts, and then 32 changes to the lowest. The starts brought the free molecule down onto the layer or into a hole in it, or took its poses from the clean face, so a lower form may lie behind a barrier. Another learned potential relaxed the lowest again. DFT relaxed 6 of the proposed structures.", "reaction": "Ni(tmeda)Cl2(g) → Ni(tmeda)Cl2*", "its_energy_eV": {"covered": {"rev-vdW-DF2": -1.2, "r²SCAN+rVV10": -0.86, "optB88-vdW": -1.41, "RPBE": 0.91, "range": "2.32 eV, 212% of their mean size (0.55 eV without RPBE)", "signs": "differ, but only by RPBE's"}, "clean": {"rev-vdW-DF2": -2.21, "r²SCAN+rVV10": -2.18, "optB88-vdW": -2.35, "RPBE": -0.49}}, "rise_from_the_clean_face_eV": {"rev-vdW-DF2": 1.01, "r²SCAN+rVV10": 1.32, "optB88-vdW": 0.94, "RPBE": 1.4, "range": "0.46 eV, 39% of their mean size (0.38 eV without RPBE)", "signs": "agree"}, "in_rev-vdW-DF2": {"bonded": "Cl to 1 Si (×2)", "bonded_on_the_clean_face": "Ni to 1 Si; Cl to 1 Si (×2)", "bonds_to_the_slab_Å": {"Cl26–Si(s)": [2.31], "Cl27–Si(s)": [2.21]}, "own_bonds_Å": {"Ni1–N6": 2.02, "C2–N6": 1.48, "N6–C7": 1.49, "N6–C11": 1.49, "C11–C14": 1.51, "Ni1–N17": 2.05, "C14–N17": 1.49, "N17–C18": 1.49, "N17–C22": 1.48, "Ni1–Cl26": 2.26, "Ni1–Cl27": 2.25}, "bader_charge_e": -0.28, "bader_charges_e": {"Ni1": 0.66, "C2": 0.29, "N6": -0.93, "C7": 0.28, "C11": 0.29, "C14": 0.3, "N17": -0.93, "C18": 0.28, "C22": 0.3, "Cl26": -0.62, "Cl27": -0.65}, "work_function_eV": {"the_layer_alone": 5.55, "with_it": 3.72}, "moment_of_the_cell_μB": 0.55, "to_the_nearest_spectators_Å": ["H13–Cl(l) 2.58", "H8–Cl(l) 2.90", "Cl27–Cl(l) 3.34"], "structure_Å": "Ni1 0.00 0.00 3.04; C2 -1.58 1.29 5.04; H3 -0.71 1.09 5.68; H4 -2.49 1.36 5.66; H5 -1.42 2.24 4.51; N6 -1.74 0.20 4.04; C7 -2.92 0.52 3.18; H8 -2.79 1.51 2.74; H9 -3.01 -0.24 2.40; H10 -3.84 0.52 3.80; C11 -1.98 -1.10 4.71; H12 -2.71 -0.98 5.53; H13 -2.42 -1.78 3.97; C14 -0.67 -1.66 5.22; H15 -0.81 -2.66 5.66; H16 -0.24 -1.01 6.00; N17 0.31 -1.72 4.10; C18 0.04 -2.89 3.23; H19 0.78 -2.91 2.42; H20 0.11 -3.83 3.81; H21 -0.96 -2.82 2.77; C22 1.67 -1.88 4.68; H23 2.40 -2.03 3.87; H24 1.70 -2.76 5.34; H25 1.94 -0.98 5.25; Cl26 -0.26 2.00 2.02; Cl27 2.05 -0.07 2.12; Si(s) -0.92 1.72 -0.17; Si(s) 2.06 -0.03 -0.09; Cl(l) -3.79 -2.89 2.09; Cl(l) -5.06 3.20 2.08; Cl(l) 4.22 2.45 1.97"}, "notes": ["Each method takes the free molecule at its own lowest spin, with 0 unpaired electrons in rev-vdW-DF2, but 2 in r²SCAN+rVV10 and 2 in RPBE. On the surface they all began from rev-vdW-DF2's spin, so one that favours another may bind it too weakly, by up to several tenths of an eV.", "Ni(tmeda)Cl2* is bound differently on the clean face (Ni to 1 Si; Cl to 1 Si (×2)), so the two faces' values are of unlike states."], "doubts": ["Some of these results are doubtful; see the notes after them."], "notes_on_the_results": {"doubts": ["On PET-MAD 17 of 112 starts of Ni(tmeda)Cl2* on the clean face broke up, so it may split as it lands. Its state is only the lowest that stayed whole."]}, "run_times": ["a search for a fragment's layers with the learned potential PET-MAD (144 atoms): 4,273 s on 16 vCPUs (AMD EPYC).", "anneals by molecular dynamics, and relaxations with a learned potential, and not DFT (128 atoms): 38 s on one shared H100.", "relaxations with a learned potential, and not DFT, 2 runs (128 to 155 atoms): 1 s each on one shared H100.", "rev-vdW-DF2 relaxation of a slab in our DFT code, 11 runs (128 to 155 atoms): 82 to 4,223 s each on 16 vCPUs (AMD EPYC, Intel Xeon).", "rev-vdW-DF2 single point on a slab in our DFT code, with a search for lower electronic states, 3 runs (128 atoms): 42 to 1,439 s each on 16 vCPUs (AMD EPYC, Intel Xeon).", "a search for a fragment's poses with the learned potential PET-MAD (147 atoms): 1,884 s on 16 vCPUs (AMD EPYC).", "a search for a fragment's poses among spectators with the learned potential PET-MAD (155 atoms): 570 s on 16 vCPUs (AMD EPYC).", "r²SCAN+rVV10 single point on a slab in our DFT code, with a search for lower electronic states (128 atoms): 946 s on 16 vCPUs (Intel Xeon).", "optB88-vdW single point on a slab in our DFT code, with a search for lower electronic states (128 atoms): 173 s on 16 vCPUs (Intel Xeon).", "RPBE single point on a slab in our DFT code, with a search for lower electronic states (128 atoms): 103 s on 16 vCPUs (Intel Xeon).", "rev-vdW-DF2 single point on a slab in our DFT code, with a search for lower electronic states (155 atoms): 297 s on 32 vCPUs (AMD EPYC).", "rev-vdW-DF2 force constants of an adsorbate by finite differences in our DFT code, 5 runs (155 atoms): 1,554 to 7,582 s each on 16 vCPUs (AMD EPYC, Intel Xeon).", "r²SCAN+rVV10 single point on a slab in our DFT code, with a search for lower electronic states (155 atoms): 462 s on 32 vCPUs (AMD EPYC).", "optB88-vdW single point on a slab in our DFT code, with a search for lower electronic states (155 atoms): 328 s on 32 vCPUs (AMD EPYC).", "RPBE single point on a slab in our DFT code, with a search for lower electronic states (155 atoms): 372 s on 32 vCPUs (Intel Xeon)."]}